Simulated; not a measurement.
{"formula": "La2PtAu3Sn4", "space_group": "P-4m2", "property": "plasma frequency and Fermi velocity", "method": {"name": "r²SCAN", "program": "The DFT code and BoltzTraP2 26.3.1", "known_error": "In our tests on 28 metals, its plasma frequencies missed the measured ones by 13% in the median and were mostly too high, most of all in the magnets Fe and FeSn, at 1.7 and 2.6 times the measured."}, "notes": ["BoltzTraP2 interpolated the bands from 1440 irreducible k-points. The sums over the Fermi surface are at 300 K, without spin–orbit coupling. The plasma frequency is Drude's, unscreened. All electrons are taken to have one mean free path λ, which isn't calculated. Correlations that make electrons heavier are left out."], "structure": {"cell": {"a": 4.672, "c": 11.058}, "sites": [["La", "2g", 0, 0.5, 0.2306], ["Pt", "1a", 0, 0, 0], ["Au", "1b", 0.5, 0.5, 0], ["Au", "2g", 0, 0.5, 0.6374], ["Sn", "1c", 0.5, 0.5, 0.5], ["Sn", "1d", 0, 0, 0.5], ["Sn", "2g", 0, 0.5, 0.8766]], "relaxed_in": "r²SCAN", "starting_structure": "a calculated one from the Alexandria database"}, "values": {"plasma_frequency_eV": 4.43, "rms_fermi_velocity_1e5_m_per_s": 6.55, "resistivity_times_mean_free_path_1e-16_ohm_m2": 17.7, "lowest_plasma_frequency_eV": 3.37, "highest_plasma_frequency_eV": 4.88, "resistivity_times_mean_free_path_along_best_axis_1e-16_ohm_m2": 14.7, "resistivity_times_mean_free_path_along_worst_axis_1e-16_ohm_m2": 30.1}, "ground_state": {"method": "r²SCAN", "program": "dft", "energy_above_hull_meV_per_atom": 49, "magnetic_order": "none"}, "notes_on_the_results": {"notes": ["The plasma frequency is 4.88 eV in the ab plane and 3.37 along c, with a root mean square of 4.43. On their own k-mesh, these sums have 0.42 states per eV and atom at the Fermi level.", "The resistivity times λ is 14.7 × 10⁻¹⁶ Ω m² in the ab plane and 30.1 along c, with a harmonic mean of 17.7."]}, "run_times": {"this_property": ["r²SCAN single point with band energies (10 atoms, 196 k-points, bands at 40 k-points): 35 s on 4 vCPUs (AMD EPYC).", "r²SCAN single point with band energies, 9 runs (10 atoms, 196 k-points): from 15 s (bands at 93 k-points) to 51 s (bands at 320 k-points) on 16 vCPUs (AMD EPYC), summing to 5.8 min.", "BoltzTraP2, band interpolation and Boltzmann transport, 5 runs (10 atoms, 5 bands): from 4 s (40 irreducible k-points) to 17 s (1,440 irreducible k-points) on 4 vCPUs (Intel Xeon), summing to 37 s.", "Together these used 98 vCPU-minutes."]}}